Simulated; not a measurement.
{"material": "β-Al₁.₂₅Ga₀.₇₅O₃/β-Al₀.₂₅In₀.₅Ga₁.₂₅O₃ on β-Ga₂O₃(010)", "family": "junctions of β-Ga₂O₃'s alloys", "design": {"substrate": "beta-Ga2O3", "face": "010", "first": "beta-Al1.25Ga0.75O3", "second": "beta-Al0.25In0.5Ga1.25O3"}, "junction": "β-Al₁.₂₅Ga₀.₇₅O₃/β-Al₀.₂₅In₀.₅Ga₁.₂₅O₃ on β-Ga₂O₃(010)", "structure": "β-gallia", "substrate": "β-Ga₂O₃", "face": "(010)", "method": {"program": "dft", "version": "0.2.0 for most permittivities and relaxations of superlattices", "settings": "PAW at 520 eV. Each layer is relaxed in r²SCAN as a strained bulk crystal. Its band edges are those of a dielectric-dependent hybrid, which is PBE0 with its share of exact exchange set once to the inverse of the layer's electronic permittivity in r²SCAN. r²SCAN adds the shifts from a finer k-mesh and from spin–orbit coupling. The potentials at the atoms of an r²SCAN superlattice line up the two layers, whose middles are held while the interfaces relax, and the barriers are the mean of its two interfaces'."}, "check_against_measurements": {"summary": "The barrier for electrons was compared with 10 measured junctions of β-(Al,Ga)₂O₃ on β-Ga₂O₃ (Bhuiyan et al., 2020, 2021 and 2023; Wakabayashi et al., 2018), each a valence offset from photoemission plus measured gaps, with up to 52% Al, which was rounded to eighths. Its mean error was 0.07 eV in a value and 0.12 eV in a change between two junctions, but nine of the ten come from one laboratory and are uncertain by 0.15 to 0.2 eV, and four are on (100), which isn't offered here since its calculated value depends by up to 0.2 eV on where the alloy's cell is cut. The barrier for holes, on which the type of alignment rests, failed its check, and the face's effect, alloys with In or more Al, other substrates and the gaps are unchecked.", "properties": {"barrier for electrons": {"bar": "met", "least_change_taken_as_resolved": "0.2 eV"}}, "failed": {"barrier for holes": "an error in a change of 0.133 eV, against a bar of 0.06 and 0.125 for predicting no change"}}, "warnings": "An alloy is one small ordered cell, the interfaces are undoped, and the atoms don't vibrate. Whether a layer could be grown, or would relax its strain, separate or take another structure, is untested.", "definitions": "The barrier for electrons is the second layer's conduction edge less the first's, and that for holes is the first's valence edge less the second's. Of the four methods, the last is the result, and the only one that the check against measurements speaks of. The substrate only sets the lattice in the plane. Strain is positive under tension, against a lattice that in an alloy is interpolated linearly between calculated ones.", "barriers_from_the_first_layer_into_the_second_eV": {"r²SCAN": {"electrons": -1.44, "holes": 0.113}, "HSE06": {"electrons": -1.423, "holes": 0.051}, "dielectric-dependent hybrid": {"electrons": -1.574, "holes": -0.213}, "that hybrid with spin–orbit coupling": {"electrons": -1.574, "holes": -0.212}}, "calculated_alignment": "straddling (type I)", "layers": [{"material": "β-Al₁.₂₅Ga₀.₇₅O₃", "is_an_ordered_model_of_an_alloy": true, "strains_along_the_cell_vectors_in_the_plane_percent": [2.09, 2.33], "principal_strains_in_the_plane_percent": [2.06, 2.43], "strain_along_the_growth_percent": -1.56, "mean_bonds_A": {"Al–O": 1.946, "Al–O in tetrahedra": 1.797, "Ga–O in tetrahedra": 1.852}, "electronic_permittivity_r2scan": 3.28, "share_of_exact_exchange": 0.305, "orbitals_of_the_edges_r2scan": {"valence": {"O 2p": 0.98, "Al 3p": 0.006, "Ga 4p": 0.006}, "conduction": {"O 2s": 0.295, "O 2p": 0.07, "Al 3s": 0.232, "Al 3p": 0.006, "Ga 4s": 0.376, "Ga 4p": 0.022}}, "gap_eV": {"r²SCAN": 3.914, "HSE06": 5.047, "dielectric-dependent hybrid": 6.367, "that hybrid with spin–orbit coupling": 6.367}, "structure_before_relaxing_A": {"symbols": ["O", "O", "O", "O", "O", "O", "O", "O", "O", "O", "O", "O", "Al", "Al", "Al", "Al", "Al", "Ga", "Ga", "Ga"], "cell": [[5.809, 0.0, 0.0], [-2.925066, 11.899769, 0.0], [0.0, 0.0, 2.918885]], "positions": [[0.156354, 1.963462, 0.0], [2.764431, 2.05866, 0.0], [0.04208, 5.902285, 0.0], [2.841854, 5.997484, 0.0], [0.119503, 9.841109, 0.0], [2.72758, 9.936307, 0.0], [4.304387, 0.047599, 1.459442], [1.582036, 3.891225, 1.459442], [4.190113, 3.986423, 1.459442], [-1.306179, 7.913346, 1.459442], [1.301898, 8.008545, 1.459442], [-1.420453, 11.85217, 1.459442], [2.990452, 4.045922, 0.0], [-0.106518, 7.853848, 0.0], [1.356015, 1.903963, 1.459442], [1.527919, 9.995806, 1.459442], [4.354899, 1.070979, 0.0], [-1.470965, 10.82879, 0.0], [-0.008432, 4.878905, 1.459442], [2.892366, 7.020864, 1.459442]]}, "structure_after_relaxing_A": {"symbols": ["O", "O", "O", "O", "O", "O", "O", "O", "O", "O", "O", "O", "Al", "Al", "Al", "Al", "Al", "Ga", "Ga", "Ga"], "cell": [[5.809, 0.0, 0.0], [-2.925066, 11.899769, 0.0], [0.0, 0.0, 2.911936]], "positions": [[0.163925, 1.878439, 0.0], [2.797499, 2.056325, 0.0], [0.053176, 5.965688, 0.0], [2.836162, 5.921722, 0.0], [0.130848, 9.830662, 0.0], [2.664833, 9.999186, 0.0], [4.303023, 0.070143, 1.455968], [1.584389, 3.829642, 1.455968], [4.149592, 4.006646, 1.455968], [-1.25969, 7.895209, 1.455968], [1.298085, 8.052184, 1.455968], [-1.403967, 11.906521, 1.455968], [2.960225, 4.025649, 0.0], [-0.058758, 7.851049, 0.0], [1.377301, 1.873881, 1.455968], [1.480697, 10.052212, 1.455968], [4.361417, 1.082642, 0.0], [-1.487827, 10.809181, 0.0], [-0.015688, 4.853231, 1.455968], [2.904098, 7.037479, 1.455968]]}}, {"material": "β-Al₀.₂₅In₀.₅Ga₁.₂₅O₃", "is_an_ordered_model_of_an_alloy": true, "strains_along_the_cell_vectors_in_the_plane_percent": [-1.38, -2.45], "principal_strains_in_the_plane_percent": [-3.1, -1.11], "strain_along_the_growth_percent": 1.56, "mean_bonds_A": {"In–O": 2.13, "Al–O": 1.965, "Ga–O": 2.013, "Ga–O in tetrahedra": 1.839}, "electronic_permittivity_r2scan": 3.72, "share_of_exact_exchange": 0.269, "orbitals_of_the_edges_r2scan": {"valence": {"O 2p": 0.985, "Ga 3d": 0.011}, "conduction": {"O 2s": 0.292, "O 2p": 0.061, "In 5s": 0.196, "In 5p": 0.008, "Al 3s": 0.04, "Ga 4s": 0.389, "Ga 4p": 0.012}}, "gap_eV": {"r²SCAN": 2.587, "HSE06": 3.676, "dielectric-dependent hybrid": 4.58, "that hybrid with spin–orbit coupling": 4.582}, "structure_before_relaxing_A": {"symbols": ["O", "O", "O", "O", "O", "O", "O", "O", "O", "O", "O", "O", "In", "In", "Al", "Ga", "Ga", "Ga", "Ga", "Ga"], "cell": [[5.809, 0.0, 0.0], [-2.925066, 11.899769, 0.0], [0.0, 0.0, 3.157062]], "positions": [[0.156354, 1.963462, 0.0], [2.764431, 2.05866, 0.0], [0.04208, 5.902285, 0.0], [2.841854, 5.997484, 0.0], [0.119503, 9.841109, 0.0], [2.72758, 9.936307, 0.0], [4.304387, 0.047599, 1.578531], [1.582036, 3.891225, 1.578531], [4.190113, 3.986423, 1.578531], [-1.306179, 7.913346, 1.578531], [1.301898, 8.008545, 1.578531], [-1.420453, 11.85217, 1.578531], [2.990452, 4.045922, 0.0], [-0.106518, 7.853848, 0.0], [1.356015, 1.903963, 1.578531], [1.527919, 9.995806, 1.578531], [4.354899, 1.070979, 0.0], [-1.470965, 10.82879, 0.0], [-0.008432, 4.878905, 1.578531], [2.892366, 7.020864, 1.578531]]}, "structure_after_relaxing_A": {"symbols": ["O", "O", "O", "O", "O", "O", "O", "O", "O", "O", "O", "O", "In", "In", "Al", "Ga", "Ga", "Ga", "Ga", "Ga"], "cell": [[5.809, 0.0, 0.0], [-2.925066, 11.899769, 0.0], [0.0, 0.0, 3.165765]], "positions": [[0.203464, 1.845783, -0.0], [2.67586, 1.873616, 0.0], [0.049843, 5.74516, -0.0], [2.825002, 6.118782, 0.0], [0.179458, 10.02687, -0.0], [2.751245, 10.048528, -0.0], [4.339961, 0.11527, 1.582882], [1.483257, 3.700347, 1.582882], [4.283417, 3.840409, 1.582882], [-1.41233, 8.013077, 1.582882], [1.376556, 8.134524, 1.582882], [-1.459439, 11.873457, 1.582882], [2.944301, 4.003379, 0.0], [-0.081469, 7.884607, -0.0], [1.30467, 1.785459, 1.582882], [1.595114, 10.135021, 1.582882], [4.351385, 1.062431, 0.0], [-1.442604, 10.926703, -0.0], [0.000137, 4.782432, 1.582882], [2.871512, 7.081836, 1.582882]]}}], "superlattice": {"thicknesses_A": {"β-Al₀.₂₅In₀.₅Ga₁.₂₅O₃": 11.1, "β-Al₁.₂₅Ga₀.₇₅O₃": 10.2}, "atoms_held": [2, 5, 9, 12, 16, 19, 22, 25, 29, 32, 36, 39, 44, 47, 50, 53, 58, 61, 64, 67, 71, 74, 78, 81, 85, 88, 93, 96, 100, 103, 107, 110, 113, 116, 121, 124, 127, 130, 135, 138], "structure_before_relaxing_A": {"symbols": ["O", "O", "O", "O", "O", "O", "O", "O", "O", "O", "O", "O", "O", "O", "O", "O", "O", "O", "O", "O", "O", "O", "O", "O", "O", "O", "O", "O", "O", "O", "O", "O", "O", "O", "O", "O", "O", "O", "O", "O", "O", "O", "In", "In", "In", "In", "In", "In", "In", "Al", "Al", "Al", "Ga", "Ga", "Ga", "Ga", "Ga", "Ga", "Ga", "Ga", "Ga", "Ga", "Ga", "Ga", "Ga", "Ga", "Ga", "Ga", "Ga", "Ga", "O", "O", "O", "O", "O", "O", "O", "O", "O", "O", "O", "O", "O", "O", "O", "O", "O", "O", "O", "O", "O", "O", "O", "O", "O", "O", "O", "O", "O", "O", "O", "O", "O", "O", "O", "O", "O", "O", "O", "O", "O", "O", "Al", "Al", "Al", "Al", "Al", "Al", "Al", "Al", "Al", "Al", "Al", "Al", "Al", "Al", "Al", "Al", "Al", "Ga", "Ga", "Ga", "Ga", "Ga", "Ga", "Ga", "Ga", "Ga", "Ga", "Ga"], "cell": [[5.809, 0.0, 0.0], [-2.925066, 11.899769, 0.0], [0.0, 0.0, 21.271954]], "positions": [[0.203464, 1.845783, 0.0], [0.203464, 1.845783, 3.165765], [0.203464, 1.845783, 6.33153], [0.203464, 1.845783, 9.497295], [2.67586, 1.873616, 3.165765], [2.67586, 1.873616, 6.33153], [2.67586, 1.873616, 9.497295], [0.049843, 5.74516, 0.0], [0.049843, 5.74516, 3.165765], [0.049843, 5.74516, 6.33153], [0.049843, 5.74516, 9.497295], [2.825002, 6.118782, 3.165765], [2.825002, 6.118782, 6.33153], [2.825002, 6.118782, 9.497295], [0.179458, 10.02687, 0.0], [0.179458, 10.02687, 3.165765], [0.179458, 10.02687, 6.33153], [0.179458, 10.02687, 9.497295], [2.751245, 10.048528, 3.165765], [2.751245, 10.048528, 6.33153], [2.751245, 10.048528, 9.497295], [4.339961, 0.11527, 1.582882], [4.339961, 0.11527, 4.748647], [4.339961, 0.11527, 7.914412], [1.483257, 3.700347, 1.582882], [1.483257, 3.700347, 4.748647], [1.483257, 3.700347, 7.914412], [1.483257, 3.700347, 11.080177], [4.283417, 3.840409, 1.582882], [4.283417, 3.840409, 4.748647], [4.283417, 3.840409, 7.914412], [-1.41233, 8.013077, 1.582882], [-1.41233, 8.013077, 4.748647], [-1.41233, 8.013077, 7.914412], [-1.41233, 8.013077, 11.080177], [1.376556, 8.134524, 1.582882], [1.376556, 8.134524, 4.748647], [1.376556, 8.134524, 7.914412], [-1.459439, 11.873457, 1.582882], [-1.459439, 11.873457, 4.748647], [-1.459439, 11.873457, 7.914412], [-1.459439, 11.873457, 11.080177], [2.944301, 4.003379, 0.0], [2.944301, 4.003379, 3.165765], [2.944301, 4.003379, 6.33153], [2.944301, 4.003379, 9.497295], [-0.081469, 7.884607, 3.165765], [-0.081469, 7.884607, 6.33153], [-0.081469, 7.884607, 9.497295], [1.30467, 1.785459, 1.582882], [1.30467, 1.785459, 4.748647], [1.30467, 1.785459, 7.914412], [1.595114, 10.135021, 1.582882], [1.595114, 10.135021, 4.748647], [1.595114, 10.135021, 7.914412], [1.595114, 10.135021, 11.080177], [4.351385, 1.062431, 0.0], [4.351385, 1.062431, 3.165765], [4.351385, 1.062431, 6.33153], [4.351385, 1.062431, 9.497295], [-1.442604, 10.926703, 3.165765], [-1.442604, 10.926703, 6.33153], [-1.442604, 10.926703, 9.497295], [0.000137, 4.782432, 1.582882], [0.000137, 4.782432, 4.748647], [0.000137, 4.782432, 7.914412], [2.871512, 7.081836, 1.582882], [2.871512, 7.081836, 4.748647], [2.871512, 7.081836, 7.914412], [2.871512, 7.081836, 11.080177], [0.163925, 1.878439, 12.536146], [0.163925, 1.878439, 15.448081], [0.163925, 1.878439, 18.360017], [2.797499, 2.056325, 12.536146], [2.797499, 2.056325, 15.448081], [2.797499, 2.056325, 18.360017], [2.797499, 2.056325, 0.0], [0.053176, 5.965688, 12.536146], [0.053176, 5.965688, 15.448081], [0.053176, 5.965688, 18.360017], [2.836162, 5.921722, 12.536146], [2.836162, 5.921722, 15.448081], [2.836162, 5.921722, 18.360017], [2.836162, 5.921722, 0.0], [0.130848, 9.830662, 12.536146], [0.130848, 9.830662, 15.448081], [0.130848, 9.830662, 18.360017], [2.664833, 9.999186, 12.536146], [2.664833, 9.999186, 15.448081], [2.664833, 9.999186, 18.360017], [2.664833, 9.999186, 0.0], [4.303023, 0.070143, 11.080177], [4.303023, 0.070143, 13.992113], [4.303023, 0.070143, 16.90405], [4.303023, 0.070143, 19.815985], [1.584389, 3.829642, 13.992113], [1.584389, 3.829642, 16.90405], [1.584389, 3.829642, 19.815985], [4.149592, 4.006646, 11.080177], [4.149592, 4.006646, 13.992113], [4.149592, 4.006646, 16.90405], [4.149592, 4.006646, 19.815985], [-1.25969, 7.895209, 13.992113], [-1.25969, 7.895209, 16.90405], [-1.25969, 7.895209, 19.815985], [1.298085, 8.052184, 11.080177], [1.298085, 8.052184, 13.992113], [1.298085, 8.052184, 16.90405], [1.298085, 8.052184, 19.815985], [1.521099, 0.006752, 13.992113], [1.521099, 0.006752, 16.90405], [1.521099, 0.006752, 19.815985], [2.960225, 4.025649, 12.536146], [2.960225, 4.025649, 15.448081], [2.960225, 4.025649, 18.360017], [-0.058758, 7.851049, 12.536146], [-0.058758, 7.851049, 15.448081], [-0.058758, 7.851049, 18.360017], [-0.058758, 7.851049, 0.0], [1.377301, 1.873881, 11.080177], [1.377301, 1.873881, 13.992113], [1.377301, 1.873881, 16.90405], [1.377301, 1.873881, 19.815985], [1.480697, 10.052212, 13.992113], [1.480697, 10.052212, 16.90405], [1.480697, 10.052212, 19.815985], [4.361417, 1.082642, 12.536146], [4.361417, 1.082642, 15.448081], [4.361417, 1.082642, 18.360017], [-1.487827, 10.809181, 12.536146], [-1.487827, 10.809181, 15.448081], [-1.487827, 10.809181, 18.360017], [-1.487827, 10.809181, 0.0], [-0.015688, 4.853231, 11.080177], [-0.015688, 4.853231, 13.992113], [-0.015688, 4.853231, 16.90405], [-0.015688, 4.853231, 19.815985], [2.904098, 7.037479, 13.992113], [2.904098, 7.037479, 16.90405], [2.904098, 7.037479, 19.815985]]}, "structure_after_relaxing_A": {"symbols": ["O", "O", "O", "O", "O", "O", "O", "O", "O", "O", "O", "O", "O", "O", "O", "O", "O", "O", "O", "O", "O", "O", "O", "O", "O", "O", "O", "O", "O", "O", "O", "O", "O", "O", "O", "O", "O", "O", "O", "O", "O", "O", "In", "In", "In", "In", "In", "In", "In", "Al", "Al", "Al", "Ga", "Ga", "Ga", "Ga", "Ga", "Ga", "Ga", "Ga", "Ga", "Ga", "Ga", "Ga", "Ga", "Ga", "Ga", "Ga", "Ga", "Ga", "O", "O", "O", "O", "O", "O", "O", "O", "O", "O", "O", "O", "O", "O", "O", "O", "O", "O", "O", "O", "O", "O", "O", "O", "O", "O", "O", "O", "O", "O", "O", "O", "O", "O", "O", "O", "O", "O", "O", "O", "O", "O", "Al", "Al", "Al", "Al", "Al", "Al", "Al", "Al", "Al", "Al", "Al", "Al", "Al", "Al", "Al", "Al", "Al", "Ga", "Ga", "Ga", "Ga", "Ga", "Ga", "Ga", "Ga", "Ga", "Ga", "Ga"], "cell": [[5.809, 0.0, 0.0], [-2.925066, 11.899769, 0.0], [0.0, 0.0, 21.271954]], "positions": [[0.18386, 1.880373, 0.083904], [0.201461, 1.837593, 3.182231], [0.203464, 1.845783, 6.33153], [0.19811, 1.889184, 9.474754], [2.676409, 1.895666, 3.163759], [2.67586, 1.873616, 6.33153], [2.682464, 1.910514, 9.488959], [0.056119, 5.960245, 0.09109], [0.093722, 5.779759, 3.207726], [0.049843, 5.74516, 6.33153], [0.04029, 5.716544, 9.46288], [2.884903, 6.181688, 3.141501], [2.825002, 6.118782, 6.33153], [2.850961, 6.158616, 9.467182], [0.11908, 9.851426, -0.002466], [0.170319, 10.011001, 3.170455], [0.179458, 10.02687, 6.33153], [0.164899, 9.994778, 9.495226], [2.755341, 9.987017, 3.160606], [2.751245, 10.048528, 6.33153], [2.745691, 10.012997, 9.481578], [4.31405, 0.069167, 1.61968], [4.339961, 0.11527, 4.748647], [4.337119, 0.106085, 7.915024], [1.485963, 3.745648, 1.601867], [1.483257, 3.700347, 4.748647], [1.501105, 3.708914, 7.919078], [1.539888, 3.771092, 11.156473], [4.334968, 3.894421, 1.610569], [4.283417, 3.840409, 4.748647], [4.276994, 3.825286, 7.924288], [-1.293425, 7.996464, 1.3967], [-1.41233, 8.013077, 4.748647], [-1.405619, 8.038782, 7.92756], [-1.342421, 7.945356, 11.232412], [1.312693, 8.102555, 1.47107], [1.376556, 8.134524, 4.748647], [1.358132, 8.132497, 7.926139], [-1.463756, 11.862981, 1.612493], [-1.459439, 11.873457, 4.748647], [-1.458428, 11.886696, 7.903855], [-1.435748, 11.889983, 11.006551], [2.993788, 4.040609, 0.028184], [2.950433, 4.048608, 3.159415], [2.944301, 4.003379, 6.33153], [2.968093, 4.04987, 9.534999], [-0.103168, 7.884263, 3.124804], [-0.081469, 7.884607, 6.33153], [-0.10666, 7.840094, 9.542978], [1.315874, 1.80708, 1.623917], [1.30467, 1.785459, 4.748647], [1.315515, 1.807404, 7.904603], [1.551363, 10.083558, 1.600748], [1.595114, 10.135021, 4.748647], [1.579261, 10.117176, 7.902506], [1.539358, 10.096139, 11.021712], [4.352115, 1.039104, 0.061327], [4.34351, 1.072169, 3.172187], [4.351385, 1.062431, 6.33153], [4.354185, 1.072309, 9.483293], [-1.458167, 10.912972, 3.182794], [-1.442604, 10.926703, 6.33153], [-1.454741, 10.910174, 9.455474], [0.032681, 4.882163, 1.595141], [0.000137, 4.782432, 4.748647], [2.6e-05, 4.760497, 7.893207], [2.908821, 7.175031, 1.569555], [2.871512, 7.081836, 4.748647], [2.872281, 7.110296, 7.894491], [2.882918, 7.059171, 11.08284], [0.177181, 1.852169, 12.510273], [0.163925, 1.878439, 15.448081], [0.165744, 1.838311, 18.367358], [2.795115, 2.039995, 12.536456], [2.797499, 2.056325, 15.448081], [2.796598, 2.045622, 18.370097], [2.688525, 1.911097, 0.082165], [0.057812, 5.973899, 12.500457], [0.053176, 5.965688, 15.448081], [0.082801, 5.999168, 18.348011], [2.820427, 5.893632, 12.506054], [2.836162, 5.921722, 15.448081], [2.8431, 5.944614, 18.393588], [2.832707, 6.118503, 0.090695], [0.115783, 9.836729, 12.582293], [0.130848, 9.830662, 15.448081], [0.126833, 9.83415, 18.353365], [2.692592, 10.015202, 12.571423], [2.664833, 9.999186, 15.448081], [2.666424, 9.984062, 18.36761], [2.68562, 10.019868, 0.018724], [4.316371, 0.117306, 11.064532], [4.30561, 0.083968, 13.984812], [4.303023, 0.070143, 16.90405], [4.294789, 0.030457, 19.788907], [1.580537, 3.828129, 13.997768], [1.584389, 3.829642, 16.90405], [1.529885, 3.804101, 19.713402], [4.216001, 3.939864, 11.213749], [4.152704, 4.009814, 14.012261], [4.149592, 4.006646, 16.90405], [4.26284, 3.98525, 19.654351], [-1.265779, 7.869798, 14.021495], [-1.25969, 7.895209, 16.90405], [-1.22837, 7.898426, 19.809361], [1.32123, 8.062676, 11.161827], [1.297044, 8.041636, 14.00203], [1.298085, 8.052184, 16.90405], [1.295284, 8.077115, 19.832441], [1.525113, 0.00652, 13.983861], [1.521099, 0.006752, 16.90405], [1.494566, -0.012401, 19.859767], [2.95036, 3.9903, 12.579819], [2.960225, 4.025649, 15.448081], [2.958529, 4.021563, 18.321456], [-0.063364, 7.875771, 12.590023], [-0.058758, 7.851049, 15.448081], [-0.05362, 7.872867, 18.344006], [-0.05444, 7.902876, -0.002491], [1.344636, 1.833669, 11.0164], [1.376287, 1.859552, 13.981593], [1.377301, 1.873881, 16.90405], [1.341459, 1.837186, 19.839792], [1.479145, 10.072121, 13.995113], [1.480697, 10.052212, 16.90405], [1.478471, 10.054774, 19.83454], [4.364513, 1.103364, 12.528955], [4.361417, 1.082642, 15.448081], [4.354796, 1.078372, 18.361055], [-1.471461, 10.83018, 12.503746], [-1.487827, 10.809181, 15.448081], [-1.493711, 10.816616, 18.379006], [-1.471969, 10.831642, 0.088343], [-0.002263, 4.812451, 11.074128], [-0.017235, 4.868515, 13.978047], [-0.015688, 4.853231, 16.90405], [0.020439, 4.917921, 19.818991], [2.898483, 7.01981, 13.977433], [2.904098, 7.037479, 16.90405], [2.916701, 7.113597, 19.823496]]}}, "run_times": ["r²SCAN relaxation of a strained layer in the DFT code, 2 runs (20 atoms): 35 to 55 s each on 16 vCPUs (AMD EPYC).", "r²SCAN bands and permittivity of a strained layer in the DFT code, 2 runs (20 atoms): 262 to 620 s each on 16 vCPUs (AMD EPYC, Intel Xeon).", "r²SCAN, HSE06, dielectric-dependent hybrid and spin–orbit levels of a strained layer in the DFT code, 2 runs (20 atoms): 74 to 257 s each on 16 vCPUs (AMD EPYC, Intel Xeon).", "r²SCAN relaxation of the superlattice (140 atoms): 345 s on 16 vCPUs (AMD EPYC)."]}